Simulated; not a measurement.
{"formula": "C8H8Cu2N8", "space_group": "P2_1/c", "property": "surface energy and band edges", "of": {"face": "(0 1 1)", "termination": "Cu (out of Cu2C2N), with C at 0.42 Å, N at 0.83 Å, N2H at 1.35 Å, H at 1.70 Å, CuC2N (out of Cu2C2N) at 1.86 Å and N at 2.21 Å beneath it as cut"}, "method": {"name": "r²SCAN+rVV10 on a slab, with HSE06 for the band edges that are marked so", "program": "dft", "known_error": "In our tests on ten faces, ionisation energies were on average 0.4 eV off in HSE06 and 0.8 in r²SCAN, and up to 1.1 and 1.7 too low (MgO), and seven faces' affinities 0.3 and 0.4 eV off on average, and up to 0.9 and 1.2; the surface energy is untested."}, "notes": ["The band edges are the crystal's own, and leave out the face's states in the gap.", "The cut isn't flat, but goes round some atoms.", "The cut breaks 6.8 Cu–N (1.95 to 2.06 Å) bonds per nm², for the two new faces together.", "The slab is bare and stoichiometric. A learned potential (PET-OMat) chose its cut and starting positions, from which r²SCAN+rVV10 relaxed it, with its middle held. A reconstruction may have been missed.", "The remaining notes are on the crystal's structure and ground state.", "The gap in r²SCAN+rVV10 is typically 20 to 30% too narrow, by our tests."], "caution": "Some of these results are doubtful; see the notes after them.", "values": {"surface_energy_J_per_m2": 0.48, "ionisation_energy_eV": 5.14, "electron_affinity_eV": 2.4, "ionisation_energy_hse06_eV": 5.94, "electron_affinity_hse06_eV": 1.85, "gap_at_face_eV": 2.63, "empty_surface_states_below_conduction_bottom_eV": 0.12, "tensile_surface_stress_averaged_over_directions_N_per_m": 0.1, "outer_atoms_move_out_from_slab_middle_A": {"Cu": -0.35}}, "structure": {"cell": {"a": 5.961, "b": 12.711, "c": 8.429, "beta": 118.93}, "sites": [["Cu", "4e", 0.038, 0.1526, 0.4962], ["C", "4e", 0.0302, 0.0286, 0.0878], ["C", "4e", 0.0597, 0.2461, 0.3364], ["C", "4e", 0.4382, 0.5622, 0.8049], ["C", "4e", 0.479, 0.1013, 0.2545], ["N", "4e", 0.0555, 0.2013, 0.7207], ["N", "4e", 0.2914, 0.5657, 0.1319], ["N", "4e", 0.304, 0.0234, 0.2118], ["N", "4e", 0.3176, 0.0388, 0.6004], ["H", "4e", 0.0227, 0.6115, 0.4368], ["H", "4e", 0.0694, 0.0083, 0.8468], ["H", "4e", 0.3504, 0.637, 0.8017], ["H", "4e", 0.4294, 0.1803, 0.202]], "relaxed_in": "r²SCAN+rVV10", "starting_structure": "a measured one from the Crystallography Open Database", "slab": {"atoms": 156, "thickness_A": 19.1, "surface_cell": {"a": 5.96, "b": 14.82, "gamma": 82.7}}}, "ground_state": {"method": "r²SCAN+rVV10", "program": "dft", "energy_above_hull_meV_per_atom": 247, "magnetic_order": "none"}, "notes_on_the_results": {"notes": ["Relaxing moves H atoms by up to 1.4 Å, so the values are of a face that has rearranged, and may no longer end as it was cut.", "Another cut of this face gives 0.5 J/m²."]}, "run_times": {"this_property": ["The learned potential PET-OMat, first guess at the structure, which DFT may not use (52 atoms): 29 s on 4 vCPUs (AMD EPYC).", "The learned potential PET-OMat, screening and relaxations of candidate slabs, 4 runs: from 5.0 min (at most 128 atoms, 1 face) to 17 min (at most 128 atoms, 6 faces) on 16 vCPUs (Intel Xeon), summing to 44 min.", "r²SCAN+rVV10 relaxation in a fixed cell, 8 runs (cell with vacuum): from 53 s (104 atoms, 9 k-points, 6 steps) to 2.5 min (156 atoms, 6 k-points, 13 steps) on 16 vCPUs, summing to 13 min.", "r²SCAN+rVV10 single point, 16 runs: from 10 s (52 atoms, 24 k-points) to 86 s (260 atoms, 4 k-points, cell with vacuum) on 16 vCPUs, summing to 8.0 min.", "r²SCAN+rVV10 single point with band energies, 6 runs: from 7 s (52 atoms, 12 k-points, bands at 1 k-point) to 3.2 min (260 atoms, 4 k-points, bands at 12 k-points, cell with vacuum) on 16 vCPUs, summing to 8.9 min.", "HSE06 single point with band energies (52 atoms, 24 k-points, bands at 4 k-points): 38 s on 32 vCPUs (AMD EPYC).", "HSE06 single point, 4 runs (cell with vacuum): from 40 s (52 atoms, 6 k-points) to 2.2 min (156 atoms, 2 k-points) on 16 vCPUs (AMD EPYC), summing to 6.0 min.", "Together these used 22 vCPU-hours.", "These runs were for 4 cuts of its faces together."]}}